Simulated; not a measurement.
{"formula": "Mo2P4O15", "space_group": "P2_1/c", "property": "relaxed structure and formation energy", "method": {"name": "r²SCAN+U (U = 2.7 eV on Mo)", "program": "dft", "known_error": "On oxides and halides with a U in our tests, it missed measured formation enthalpies by 0.03 eV per atom and volumes by 1% on average. Its competing phases and elements may have used any of our builds. Put on one zero, their energies agreed within 0.13 meV per atom in nine of ten, but about one magnetic run in fifty ended in another state."}, "notes": ["A learned potential took the relaxation's first steps, and DFT finished it. No distortion of lower symmetry was looked for, except any that an order of spins or orbitals brings, so the crystal may be unstable against one.", "The hull is built from a list of measured and predicted phases of these elements, in the same method. Most of those were relaxed by a learned potential and then loosely by DFT, which in a few left the potential's cell as it was.", "The energies of the metals with a U, and of O₂, F₂ and Cl₂, each have a shift that is fitted to measured formation enthalpies.", "A label such as P1 counts that element's sites, in the structure's order.", "The formation energy is relative to Mo's fitted energy, black P (measured enthalpies usually start from red P or else from white P, which lies higher) and O₂'s fitted energy.", "The gap in r²SCAN+U may be too narrow, but a U on Mo or W can also open a gap in a crystal that is really a metal.", "r²SCAN+U can choose the wrong magnetic order, or give one to a crystal that really has none.", "A U can give moments to a compound with one d electron that really has none, as it does the metal SrVO₃, and VO₂, whose ions really pair."], "caution": "Some of these results are doubtful; see the notes after them.", "structure": {"cell": {"a": 8.351, "b": 6.698, "c": 10.941, "beta": 105.67}, "sites": [["Mo", "4e", 0.2995, 0.2434, 0.3432], ["P", "4e", 0.0831, 0.6257, 0.6214], ["P", "4e", 0.3187, 0.5533, 0.1003], ["O", "2a", 0, 0, 0], ["O", "4e", 0.0471, 0.2294, 0.8309], ["O", "4e", 0.1735, 0.714, 0.0585], ["O", "4e", 0.2054, -0.0027, 0.2147], ["O", "4e", 0.2597, 0.1004, 0.6791], ["O", "4e", 0.3304, 0.0276, 0.4747], ["O", "4e", 0.3428, 0.0627, 0.9404], ["O", "4e", 0.4734, 0.6651, 0.1737]], "relaxed_in": "r²SCAN+U (U = 2.7 eV on Mo)", "before_relaxation": {"source": "a calculated one from the Alexandria database", "space_group": "P2_1/c", "cell": {"a": 8.461, "b": 6.791, "c": 11.092, "beta": 105.75}, "sites": [["Mo", "4e", 0.2983, 0.2412, 0.343], ["P", "4e", 0.0827, 0.6241, 0.6212], ["P", "4e", 0.3182, 0.5543, 0.1011], ["O", "2a", 0, 0, 0], ["O", "4e", 0.0466, 0.2271, 0.8314], ["O", "4e", 0.1747, 0.7166, 0.0603], ["O", "4e", 0.2031, 0.0001, 0.214], ["O", "4e", 0.2599, 0.0969, 0.6806], ["O", "4e", 0.3264, 0.0259, 0.4754], ["O", "4e", 0.3455, 0.0646, 0.9422], ["O", "4e", 0.4737, 0.6635, 0.173]]}}, "values": {"formation_energy_eV_per_atom": -2.276, "energy_above_hull_meV_per_atom": 0, "band_gap_eV": 2.96, "gap_is_direct": false, "least_direct_gap_eV": 2.98, "density_g_per_cm3": 3.13, "volume_Å3_per_atom": 14.03, "magnetic_order": "antiferromagnetic", "kind_of_order_is_decided_in_this_method": true, "net_moment_μB_per_formula_unit": 0.0, "dimensions_of_bonding": 3, "is_polar": false, "nearest_neighbours_Å": {"P–O": 1.48, "Mo–O": 1.66}, "neighbours": {"Mo": "6 O (1 at 1.66 and 5 at 2.01 to 2.17 Å) [MoO₆ octahedron, uneven bonds, angles 81 to 102°]", "P1 and P2": "4 O at 1.48 to 1.59 Å", "O1": "2 P at 1.57 Å (180° apart)", "O2, O4, O5, O6 and O8": "1 P at 1.48 to 1.52 Å and 1 Mo at 2.01 to 2.17 Å (P–O–Mo 140 to 158°)", "O3": "2 P at 1.57 and 1.59 Å (139° apart)", "O7": "1 Mo at 1.66 Å"}, "lowest_mixture_of_other_formulas": [{"formula": "Mo2O2(PO4)(P2O7)", "space_group": "P2_1/c", "share_of_atoms": 0.571, "formation_energy_eV_per_atom": -2.225, "structure_is_from": "the Materials Project"}, {"formula": "MoP2O7", "space_group": "P2_1", "share_of_atoms": 0.318, "formation_energy_eV_per_atom": -2.345, "structure_is_from": "the Materials Project"}, {"formula": "P2O5", "space_group": "Pnma", "share_of_atoms": 0.111, "formation_energy_eV_per_atom": -2.224, "structure_is_from": "the Materials Project"}], "energy_above_that_mixture_meV_per_atom": -13}, "notes_on_the_results": {"notes": ["Through its 6 O, Mo shares corners with 5 P. Through its 4 O, P1 shares corners with 2 Mo and 2 P (P–O–P 139 to 180°). Through its 4 O, P2 shares corners with 3 Mo and 1 P (P–O–P 139°).", "No other structure of this formula was found to lie lower.", "Occupations of the d shells' natural orbitals, out of 1 for each spin, with U = 2.7 eV on Mo: Mo, majority 0.97, 0.42, 0.38, 0.37, 0.30 and minority 0.39, 0.31 × 2, 0.29, 0.15.", "The electrons with a U may settle in several states, and this is the lowest that a search found in this cell.", "The band gap is indirect, from the zone-boundary point k = (0, 0.5, 0) to the zone-boundary point k = (0.5, 0, 0). The least direct gap lies at the zone-boundary point k = (0.5, 0, 0). Here k is in the reciprocal axes of the conventional cell."]}, "run_times": {"relaxation_and_ground_state": ["The learned potential PET-MAD, first guess at the structure, which DFT may not use (42 atoms): 16 s on 4 vCPUs (AMD EPYC).", "r²SCAN+U single point, 20 runs (spin-polarised): from 12 s (42 atoms, 18 k-points) to 97 s (42 atoms, 72 k-points) on 16 vCPUs (AMD EPYC), summing to 8.4 min.", "r²SCAN+U single point (42 atoms, 18 k-points, light settings): 16 s on 4 vCPUs (AMD EPYC).", "r²SCAN+U search for the lowest filling of the orbitals, 2 runs (42 atoms, 9 k-points, spin-polarised, light settings): 49 s to 2.0 min each on 4 vCPUs (AMD EPYC).", "r²SCAN+U relaxation (42 atoms, 18 k-points, spin-polarised, 7 steps): 37 s on 16 vCPUs (AMD EPYC).", "r²SCAN+U single point with band energies, 2 runs (42 atoms, 72 k-points, spin-polarised): 1.9 min (bands at 44 k-points) and 2.5 min (bands at 69 k-points) on 16 vCPUs (AMD EPYC).", "Together these used 3.8 vCPU-hours."]}}